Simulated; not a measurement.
{"formula": "MgTi2C", "space_group": "R-3m", "property": "relaxed structure and formation energy", "method": {"name": "r²SCAN", "program": "dft", "known_error": "On alloys and other crystals with few anions or none in our tests, it missed measured formation enthalpies by 0.05 eV per atom and volumes by 1.5% on average. Its competing phases and elements may have used any of our builds. Put on one zero, their energies agreed within 0.13 meV per atom in nine of ten, but about one magnetic run in fifty ended in another state."}, "notes": ["A learned potential took the relaxation's first steps, and DFT finished it. No distortion of lower symmetry was looked for, except any that an order of spins or orbitals brings, so the crystal may be unstable against one.", "The hull is built from a list of measured and predicted phases of these elements, in the same method. Most of those were relaxed by a learned potential and then loosely by DFT, which in a few left the potential's cell as it was.", "In our tests the cohesive energies of 22 transition metals missed by 0.4 eV per atom on average, and a compound carries its elements' errors in proportion.", "The states at the Fermi level are averaged over about 0.1 eV.", "The formation energy is relative to hcp Mg, ω-Ti (lower in r²SCAN than its usual form) and graphite.", "Our list of phases has no other structure of this formula, so none was compared."], "caution": "Some of these results are doubtful; see the notes after them.", "values": {"formation_energy_eV_per_atom": -0.549, "energy_above_hull_meV_per_atom": 16, "cohesive_energy_eV_per_atom": 5.22, "band_gap_eV": 0.0, "states_at_fermi_level_per_eV_per_atom": 0.55, "unenhanced_sommerfeld_coefficient_mJ_per_K2_per_mol_of_atoms": 1.29, "density_g_per_cm3": 3.57, "volume_Å3_per_atom": 15.35, "magnetic_order": "none", "dimensions_of_bonding": 3, "is_polar": false, "nearest_neighbours_Å": {"Ti–C": 2.11, "Mg–Mg": 3.09}, "neighbours": {"Mg": "6 Mg at 3.09 Å and 6 Ti at 3.15 Å [cuboctahedron]", "Ti": "3 C at 2.11 Å, 9 Ti (3 at 2.87 and 6 at 3.09 Å) and 3 Mg at 3.15 Å", "C": "6 Ti at 2.11 Å [CTi₆ octahedron, angles 86 to 94°]"}, "lowest_mixture_of_other_formulas": [{"formula": "Ti3C2", "space_group": "Fddd", "share_of_atoms": 0.625, "formation_energy_eV_per_atom": -0.903, "structure_is_from": "Alexandria"}, {"formula": "Mg", "share_of_atoms": 0.25}, {"formula": "Ti", "share_of_atoms": 0.125}], "energy_above_that_mixture_meV_per_atom": 16}, "structure": {"cell": {"a": 3.089, "c": 22.294}, "sites": [["Mg", "3a", 0, 0, 0], ["Ti", "6c", 0, 0, 0.217], ["C", "3b", 0, 0, 0.5]], "relaxed_in": "r²SCAN", "before_relaxation": {"source": "a calculated one from the Alexandria database", "space_group": "R-3m", "cell": {"a": 3.101, "c": 22.311}, "sites": [["Mg", "3a", 0, 0, 0], ["Ti", "6c", 0, 0, 0.217], ["C", "3b", 0, 0, 0.5]]}}, "notes_on_the_results": {"notes": ["In a separate calculation of its elastic constants at 0 K, a strain lowered the structure's energy, so it came out mechanically unstable. These values are for it undistorted.", "Through its 3 C, Ti shares edges with 3 Ti, and corners with 9 Ti (Ti–C–Ti 94 to 180°). That count leaves out Mg.", "The relaxed crystal is itself among the listed phases, one from Alexandria.", "No lower state came from starting with parallel spins."]}, "run_times": {"relaxation_and_ground_state": ["The learned potential PET-MAD, first guess at the structure, which DFT may not use (4 atoms): 13 s on 4 vCPUs (AMD EPYC).", "r²SCAN single point, 4 runs (4 atoms): from 6 s (675 k-points, light settings) to 9 s (675 k-points, spin-polarised, light settings) on 4 vCPUs (AMD EPYC), summing to 30 s.", "r²SCAN relaxation (4 atoms, 722 k-points, 9 steps): 12 s on 4 vCPUs (AMD EPYC).", "r²SCAN relaxation (4 atoms, 3,969 k-points, 4 steps): 10 s on 16 vCPUs (AMD EPYC).", "r²SCAN single point with band energies (4 atoms, 784 k-points, bands at 373 k-points): 10 s on 4 vCPUs (AMD EPYC).", "Together these used 7.0 vCPU-minutes."]}}